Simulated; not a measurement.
{"material": "amorphous Ta₀.₉Si₀.₁O₁.₇₈N₀.₄₅ on GaN", "family": "amorphous insulators on GaN and silicon carbide", "design": {"channel": "GaN", "host": "Ta", "guest": "Si", "share": 0.1, "nitrogen": 0.2}, "what": "one cell of amorphous Ta₀.₉Si₀.₁O₁.₇₈N₀.₄₅", "formula": "Ta28N14O55Si3", "method": "Quenched from the melt with the learned potential PET-MAD, which also gave the vibrations, and relaxed with its cell in r²SCAN (our DFT code). The gap with vibrations is from one snapshot, so its difference from the gap at rest is noisy. A gap is at Γ. It passes over one filled level for every 20 anions, and up to as many empty ones that are spread over fewer than ten atoms. The optical permittivity is from r²SCAN in VASP.", "check_against_measurements": {"summary": "Barriers for holes were compared with 18 photoemission values from three groups, mostly of simple oxides on GaN. A change of insulator within one group's values was 0.63 eV off, against 1.03 eV for predicting no change, but among the metal oxides alone it was hardly better than predicting no change. Barriers for electrons failed the same check (1.6 eV off, no better than no change), and oxynitrides, the interface's own dipole and the other properties are unchecked.", "properties": {"barrier for holes": {"bar": "missed, with an error in a change of 0.63 eV, where 0.5 was allowed and predicting no change gives 1.03", "least_change_taken_as_resolved": "0.65 eV"}}, "failed": {"barrier for electrons": "an error in a change of 1.63 eV, against a bar of 0.50 and 1.60 for predicting no change"}}, "known_limit": "Against 12 measured cases on GaN and SiC, ten of this method's conduction edges were within about 0.8 eV, as often high as low. MgO's was about 3 eV too low, and that of an oxide of Al and Ti 1.5 eV too high. So a change in the barrier for electrons between insulators was no better than predicting none.", "caveats": ["By our own rule, a cell is partly crystallised if its cations' strongest Bragg peak is over half a perfect crystal's. Glassy ones have 0.15 to 0.4 of it, and some lie between.", "The hybrid's gaps of these glasses can miss those of real films by about 2 eV either way. Silica's is 9.9 eV against a measured 8.9 (Afanas'ev and Stesmans, 2000), and MgO's barriers on GaN are 2.3 eV for holes and 0.1 for electrons, against a measured 1.2 and 2.8 (Supardan and colleagues, 2019)."], "quench_ps": 14.1, "partly_crystallised": false, "density_g_cm3": 7.423, "optical_permittivity_zz": 4.828, "gap_ev": {"r2scan": 2.937, "hse06": 3.77, "dielectric_dependent_pbe0": 4.184, "dielectric_dependent_pbe0_with_vibrations": 4.038}, "cations": {"Si": {"anions_around": 4.0, "median_bond_angstrom": 1.63}, "Ta": {"anions_around": 5.714, "median_bond_angstrom": 1.996}}, "largest_force_left_ev_angstrom": 0.045, "structure_from_learned_potential": {"lattice_angstrom": [[11.293, 0.0, 0.0], [0.0, 11.293, 0.0], [0.0, 0.0, 11.293]], "sites_fractional": [["Si", 0.0569, 0.4787, 0.6835], ["Ta", 0.695, 0.7326, 0.7266], ["Si", 0.6536, 0.4396, 0.8027], ["Ta", 0.5162, 0.8813, 0.907], ["Ta", 0.6685, 0.5395, 0.2758], ["O", 0.017, 0.8847, 0.6535], ["N", 0.5869, 0.7245, 0.8818], ["Ta", 0.9209, 0.8935, 0.0541], ["O", 0.4028, 0.2795, 0.1681], ["O", 0.2064, 0.4159, 0.1305], ["O", 0.7024, 0.5655, 0.7529], ["N", 0.0021, 0.3457, 0.0639], ["O", 0.5202, 0.4623, 0.2705], ["Ta", 0.4554, 0.1684, 0.0562], ["O", 0.1868, 0.9976, 0.7947], ["O", 0.2478, 0.1049, 0.5698], ["O", 0.3355, 0.0439, 0.0304], ["O", 0.6359, 0.9131, 0.7533], ["O", 0.8618, 0.9046, 0.3754], ["N", 0.8038, 0.2414, 0.5001], ["O", 0.7654, 0.9645, 0.0222], ["O", 0.9556, 0.4268, 0.5922], ["Ta", 0.9499, 0.3296, 0.4546], ["N", 0.017, 0.6179, 0.7274], ["Ta", 0.5156, 0.0826, 0.375], ["O", 0.4329, 0.2449, 0.9064], ["Ta", 0.157, 0.4798, 0.269], ["Ta", 0.3431, 0.4888, 0.5852], ["O", 0.9927, 0.8067, 0.1948], ["O", 0.4988, 0.9303, 0.4456], ["O", 0.6181, 0.2134, 0.0632], ["O", 0.0006, 0.7047, 0.4704], ["O", 0.3404, 0.596, 0.7286], ["O", 0.3868, 0.3758, 0.7093], ["N", 0.1035, 0.5828, 0.9686], ["Ta", 0.4208, 0.3363, 0.3336], ["Ta", 0.9219, 0.7585, 0.3334], ["O", 0.5383, 0.7595, 0.615], ["O", 0.2874, 0.4117, 0.9175], ["O", 0.7667, 0.4343, 0.1745], ["Ta", 0.1973, 0.1209, 0.4007], ["O", 0.4682, 0.3974, 0.4994], ["O", 0.2506, 0.9989, 0.2876], ["O", 0.7346, 0.3653, 0.8958], ["O", 0.8498, 0.7434, 0.0216], ["Ta", 0.1881, 0.6958, 0.0686], ["Ta", 0.6906, 0.0554, 0.6757], ["Ta", 0.9423, 0.7411, 0.6334], ["O", 0.5897, 0.1462, 0.5725], ["O", 0.0805, 0.2424, 0.4815], ["Ta", 0.5091, 0.6136, 0.9867], ["O", 0.2803, 0.4346, 0.3783], ["N", 0.8477, 0.7655, 0.7888], ["Ta", 0.6503, 0.3184, 0.5168], ["N", 0.4846, 0.05, 0.2116], ["O", 0.983, 0.9982, 0.9327], ["O", 0.0864, 0.0032, 0.4622], ["N", 0.0656, 0.8043, 0.9671], ["O", 0.6931, 0.0653, 0.3506], ["Ta", 0.151, 0.979, 0.9522], ["Ta", 0.9543, 0.6749, 0.9033], ["O", 0.5962, 0.6779, 0.3593], ["N", 0.3782, 0.6411, 0.507], ["O", 0.8102, 0.6492, 0.2892], ["O", 0.1766, 0.4725, 0.6001], ["O", 0.8146, 0.0187, 0.5737], ["Ta", 0.1659, 0.968, 0.619], ["Ta", 0.3785, 0.7469, 0.6704], ["Ta", 0.7228, 0.116, 0.9683], ["O", 0.1254, 0.1295, 0.0327], ["O", 0.0706, 0.3965, 0.8022], ["N", 0.2718, 0.8459, 0.5887], ["O", 0.2323, 0.8665, 0.0761], ["O", 0.3841, 0.8525, 0.8123], ["N", 0.3679, 0.1788, 0.3914], ["N", 0.7489, 0.1373, 0.803], ["O", 0.3461, 0.6436, 0.0222], ["O", 0.9163, 0.1956, 0.313], ["O", 0.3886, 0.7954, 0.2814], ["Ta", 0.014, 0.183, 0.1488], ["Ta", 0.8397, 0.0734, 0.4088], ["Si", 0.4067, 0.3745, 0.8502], ["O", 0.1363, 0.2096, 0.2623], ["N", 0.1595, 0.6386, 0.2249], ["O", 0.5776, 0.255, 0.3665], ["O", 0.8439, 0.2034, 0.0531], ["O", 0.4724, 0.842, 0.059], ["N", 0.5236, 0.4704, 0.8847], ["O", 0.6405, 0.3659, 0.6793], ["Ta", 0.1275, 0.4193, 0.9631], ["Ta", 0.4712, 0.7579, 0.4219], ["O", 0.7789, 0.7309, 0.5753], ["Ta", 0.3614, 0.9331, 0.1802], ["O", 0.8788, 0.5286, 0.956], ["Ta", 0.8367, 0.388, 0.0334], ["O", 0.9569, 0.0249, 0.1652], ["O", 0.7039, 0.4523, 0.4222], ["O", 0.0042, 0.4381, 0.3324], ["O", 0.5577, 0.0427, 0.9422], ["O", 0.6079, 0.6028, 0.1148]]}, "structure_after_r2scan": {"lattice_angstrom": [[11.425, 0.272, 0.261], [0.272, 11.627, 0.093], [0.261, 0.093, 10.499]], "sites_fractional": [["Si", 0.0667, 0.4716, 0.7008], ["Ta", 0.6906, 0.7491, 0.706], ["Si", 0.6421, 0.4666, 0.8047], ["Ta", 0.5022, 0.914, 0.8687], ["Ta", 0.6442, 0.5467, 0.2609], ["O", 0.0743, 0.8295, 0.6384], ["N", 0.5331, 0.736, 0.8265], ["Ta", 0.8853, 0.8716, 0.1006], ["O", 0.4113, 0.2769, 0.1502], ["O", 0.1734, 0.433, 0.1939], ["O", 0.6995, 0.5845, 0.7508], ["N", 0.0037, 0.3424, 0.0761], ["O", 0.5024, 0.472, 0.2601], ["Ta", 0.4876, 0.1627, 0.0342], ["O", 0.1531, 0.9785, 0.7904], ["O", 0.2733, 0.0787, 0.579], ["O", 0.3824, 0.032, 0.9821], ["O", 0.6412, 0.9086, 0.7448], ["O", 0.8176, 0.8745, 0.3028], ["N", 0.793, 0.2517, 0.5443], ["O", 0.7412, 0.9612, 0.0832], ["O", 0.9682, 0.3953, 0.6372], ["Ta", 0.9518, 0.3089, 0.4871], ["N", 0.0127, 0.6036, 0.7459], ["Ta", 0.5221, 0.0895, 0.3685], ["O", 0.4559, 0.2652, 0.8953], ["Ta", 0.1429, 0.5106, 0.343], ["Ta", 0.3396, 0.4941, 0.581], ["O", 0.9894, 0.7646, 0.218], ["O", 0.5154, 0.9379, 0.4326], ["O", 0.6424, 0.2037, 0.0524], ["O", 0.0006, 0.654, 0.459], ["O", 0.3114, 0.6163, 0.7357], ["O", 0.3607, 0.4003, 0.7286], ["N", 0.0909, 0.5962, 0.0103], ["Ta", 0.4181, 0.3356, 0.3162], ["Ta", 0.8801, 0.7208, 0.3572], ["O", 0.5679, 0.7578, 0.581], ["O", 0.2981, 0.4191, 0.9752], ["O", 0.7416, 0.4232, 0.1644], ["Ta", 0.2104, 0.1174, 0.4076], ["O", 0.4603, 0.3819, 0.5065], ["O", 0.2602, 0.0177, 0.2648], ["O", 0.7323, 0.3846, 0.8859], ["O", 0.8198, 0.741, 0.0379], ["Ta", 0.162, 0.7158, 0.1061], ["Ta", 0.7438, 0.1087, 0.6245], ["Ta", 0.9608, 0.7256, 0.6349], ["O", 0.5902, 0.1531, 0.5688], ["O", 0.0849, 0.2167, 0.503], ["Ta", 0.4826, 0.6496, 0.9847], ["O", 0.2913, 0.4412, 0.3979], ["N", 0.8497, 0.7642, 0.779], ["Ta", 0.6282, 0.3302, 0.5157], ["N", 0.4871, 0.0504, 0.1964], ["O", 0.9246, 0.992, 0.9595], ["O", 0.1264, 0.9811, 0.4632], ["N", 0.0317, 0.8059, 0.985], ["O", 0.6976, 0.0812, 0.3279], ["Ta", 0.0983, 0.9635, 0.9532], ["Ta", 0.9407, 0.6703, 0.918], ["O", 0.5934, 0.6878, 0.3382], ["N", 0.4159, 0.6275, 0.5172], ["O", 0.8096, 0.6079, 0.2812], ["O", 0.1641, 0.492, 0.5802], ["O", 0.8514, 0.006, 0.5243], ["Ta", 0.2094, 0.9356, 0.6117], ["Ta", 0.4088, 0.7295, 0.6796], ["Ta", 0.7568, 0.0921, 0.9697], ["O", 0.1108, 0.1095, 0.0279], ["O", 0.1109, 0.4069, 0.828], ["N", 0.3286, 0.8279, 0.5449], ["O", 0.217, 0.8813, 0.0656], ["O", 0.3746, 0.8917, 0.7637], ["N", 0.3708, 0.1812, 0.3879], ["N", 0.7816, 0.1203, 0.7914], ["O", 0.3234, 0.6652, 0.0375], ["O", 0.9147, 0.1936, 0.3265], ["O", 0.3921, 0.8117, 0.2628], ["Ta", 0.0166, 0.1898, 0.1571], ["Ta", 0.8485, 0.0388, 0.3468], ["Si", 0.4057, 0.3964, 0.8721], ["O", 0.1389, 0.2075, 0.2631], ["N", 0.1801, 0.6526, 0.2722], ["O", 0.5731, 0.2619, 0.3476], ["O", 0.8569, 0.202, 0.0498], ["O", 0.4789, 0.8341, 0.03], ["N", 0.5105, 0.4975, 0.8908], ["O", 0.6165, 0.3914, 0.6814], ["Ta", 0.134, 0.4368, 0.0077], ["Ta", 0.4651, 0.7785, 0.4175], ["O", 0.805, 0.7466, 0.5383], ["Ta", 0.3677, 0.9436, 0.1507], ["O", 0.8818, 0.5243, 0.9682], ["Ta", 0.8315, 0.3776, 0.0268], ["O", 0.9592, 0.0159, 0.1984], ["O", 0.6815, 0.454, 0.419], ["O", 0.9922, 0.4289, 0.376], ["O", 0.5894, 0.0452, 0.9246], ["O", 0.6019, 0.6201, 0.0949]]}, "run_times": ["r²SCAN and HSE06 on the channel's crystal in our DFT code (4 atoms): 11 s on 16 vCPUs (Intel Xeon).", "melt, quench and vibrations of the glass with PET-MAD, 6 runs (100 atoms): 990 to 1,736 s each on 4 vCPUs (AMD EPYC, Intel Xeon).", "r²SCAN relaxation of the glass in our DFT code, 6 runs (100 atoms): 246 to 789 s each on 16 vCPUs (Intel Xeon).", "levels of the glass in our DFT code, once with HSE06 and twice with dielectric-dependent PBE0, 6 runs (100 atoms): 361 to 984 s each on 16 vCPUs (Intel Xeon).", "melt and quench of the insulator on the channel with PET-MAD, 10 runs (283 atoms): 893 to 1,478 s each on 16 vCPUs (AMD EPYC, Intel Xeon).", "r²SCAN relaxation of the stack in our DFT code, 10 runs (373 atoms): 427 to 1,465 s each on 16 vCPUs (Intel Xeon)."]}